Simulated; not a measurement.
{"molecule": "MnH(CO)3", "what": "The cross section and rate for the ionisation of tricarbonylhydridomanganese by electrons, with its polarisability, in the gas", "formula": "C3HMnO3", "ligands": {"CO": "carbonyl"}, "about": "Each species is calculated as one molecule in vacuum, in its lowest form found. Molecules are chosen to fill series, and some have never been made.", "series": ["The ions of MH(CO)3, in the gas", "The ions of Mn(CO)3X, in the gas", "The ions of MnH(CO)ₙ, in the gas"], "method": {"structure": "The lowest form found of the neutral, a triplet, from starts that the learned potential OrbMol-v2 proposed. It was relaxed in ωB97X-D3(BJ), in PySCF.", "cross_section": "The binary-encounter-Bethe (BEB) model of Kim and Rudd (Phys. Rev. A 50, 3954), a formula with no fitted constant, on the binding and kinetic energies of Hartree–Fock orbitals from PySCF 2.15.1. Those are in def2-TZVP. The level with the largest share (99%) of the orbital that ωB97X-D3(BJ)'s ion lacks is moved to ωB97M-V's vertical ionisation energy, as is any that lies above that, and the others keep Hartree–Fock's energies, which are often too deep. The rates depend strongly on those levels, so they're rougher than the peak. It's the total over all the ions that a collision gives, but leaves out excitation followed by autoionisation. Orbitals of like energies are listed together. Atoms beyond Ne have that basis uncontracted, and SBKJC core potentials, after Huo and Kim (Chem. Phys. Lett. 319, 576). Ionisation from those cores is left out.", "on_G₀W₀'s_levels": "The same sum, on ωB97X-D3(BJ)'s orbitals in that basis, with their binding energies from PySCF's G₀W₀ (density-fitted, by analytic continuation), and with no level moved. Each estimates a band of the photoelectron spectrum, without spin–orbit coupling, though beyond about 20 eV a real band often breaks up into satellites. Levels that DFT puts deeper than 40 eV only keep DFT's energies, and are marked so. A level's make-up is Löwdin's, in the free atoms' orbitals. Each spin has levels of its own, which only roughly stand for the ion's multiplets.", "dipole_and_polarisability": "ωB97M-V without its VV10 term, in PySCF, with all electrons in x2c-TZVPPall and diffuse functions. The polarisability is the electronic part alone, from the dipole in small static fields."}, "checks_against_measurements": ["On 1 measured peak cross section of a transition metal's compound, BEB on Hartree–Fock's levels is off by 0.30 Å² (2.0%), but that is too few to judge. BEB on G₀W₀'s levels is off by 9.7%.", "The rates, and the cross sections away from the peak, aren't checked.", "On 23 measured first photoelectron bands of transition metals' compounds (mostly closed shells), G₀W₀ is off by a mean of 0.25 eV (2.6%) and at most 0.7 eV, which passes the limit of 5% that was set beforehand. Their deeper levels aren't checked.", "On 16 measured polarisabilities (of hydrides, halides, three metallocenes and OsO4), ωB97M-V is off by a mean of 0.31 Å³ (3.6%), which passes the limit of 6% that was set beforehand, as do its trends. It had no case like this one, so this counts as unchecked."], "doubts": ["Some of these results are doubtful; see the notes after them."], "vertical_ionisation_energy_eV": {"ωB97M-V": 7.4, "PBE0-D3(BJ)": 7.61, "r²SCAN-D4": 7.99, "B2GP-PLYP-D3(BJ)": 7.55, "CCSD(T)": 7.48}, "Hartree–Fock_orbitals_[binding_eV,kinetic_eV,electrons]": [[7.1, 51.9, 1, "moved to the ionisation energy"], [9.4, 119.9, 1, "moved to the ionisation energy"], [10.9, 28.3, 1], [11.0, 36.7, 1], [13.7, 153.2, 1], [14.2, 142.3, 1], [14.8, 130.4, 1], [15.2, 161.0, 1], [16.9, 60.2, 2], [17.2, 53.7, 6], [17.5, 52.5, 2], [17.6, 55.2, 2], [17.8, 71.7, 1], [18.0, 53.8, 2], [18.6, 53.9, 1], [19.1, 49.2, 1], [19.2, 60.2, 1], [21.8, 70.7, 2], [22.2, 68.4, 3], [22.7, 62.4, 1], [41.2, 77.9, 6], [62.4, 92.5, 2], [64.6, 91.8, 1], [70.7, 93.9, 1], [72.3, 94.3, 2], [101.6, 50.6, 1], [108.8, 51.2, 1], [309.5, 436.1, 6], [562.2, 794.4, 6]], "BEB_cross_section_Å²": {"8 eV": 0.0837, "10 eV": 0.381, "12 eV": 0.762, "15 eV": 1.43, "20 eV": 2.96, "30 eV": 6.41, "50 eV": 9.81, "70 eV": 11.0, "100 eV": 11.4, "200 eV": 9.93, "500 eV": 6.35, "1000 eV": 4.0}, "its_peak": {"eV": 96, "Å²": 11.4}, "BEB_rate_coefficient_for_Maxwellian_electrons_m³_per_s": {"kT = 2 eV": {"value": 4.4e-16, "with_the_methods'_highest_and_lowest_ionisation_energies": [3.2e-16, 4.4e-16]}, "kT = 3 eV": {"value": 2.4e-15, "with_the_methods'_highest_and_lowest_ionisation_energies": [2e-15, 2.4e-15]}, "kT = 5 eV": {"value": 1.3e-14, "with_the_methods'_highest_and_lowest_ionisation_energies": [1.2e-14, 1.3e-14]}, "kT = 10 eV": {"value": 6.6e-14, "with_the_methods'_highest_and_lowest_ionisation_energies": [6.3e-14, 6.6e-14]}}, "on_G₀W₀'s_levels": {"G₀W₀_levels_[binding_eV,kinetic_eV,electrons,make-up]": [[7.2, 121.1, 1, "77% Mn 3d"], [7.7, 97.8, 1, "61% Mn 3d, 20% O 2p"], [8.6, 140.8, 1, "86% Mn 3d"], [9.0, 124.2, 2, "72% Mn 3d"], [9.4, 155.2, 1, "94% Mn 3d"], [10.2, 39.2, 1, "61% H 1s"], [10.3, 74.4, 1, "41% H 1s, 40% Mn 3d"], [14.3, 53.3, 2, "42% C 2s, 31% C 2p"], [15.1, 61.2, 2, "31% C 2s, 23% C 2p"], [15.8, 54.0, 8, "65% O 2p, 30% C 2p"], [16.6, 53.8, 4, "52% O 2p, 27% C 2p"], [16.8, 54.4, 2, "67% O 2p, 30% C 2p"], [18.9, 69.7, 4, "52% O 2p"], [19.8, 65.5, 2, "45% O 2p, 23% C 2s"], [34.7, 78.9, 4, "57% O 2s"], [35.6, 79.4, 2, "57% O 2s"], [55.9, 92.6, 2, "99% Mn 3p", "DFT's"], [56.7, 91.9, 1, "98% Mn 3p", "DFT's"], [59.2, 93.3, 3, "99% Mn 3p", "DFT's"], [88.9, 50.4, 1, "96% Mn 3s", "DFT's"], [91.7, 50.8, 1, "96% Mn 3s", "DFT's"], [283.1, 435.4, 6, "99% C 1s", "DFT's"], [525.5, 793.7, 6, "100% O 1s", "DFT's"]], "BEB_cross_section_Å²": {"8 eV": 0.0515, "10 eV": 0.383, "12 eV": 0.987, "15 eV": 1.86, "20 eV": 4.17, "30 eV": 8.26, "50 eV": 12.1, "70 eV": 13.4, "100 eV": 13.8, "200 eV": 12.0, "500 eV": 7.62, "1000 eV": 4.79}, "its_peak": {"eV": 94, "Å²": 13.8}, "BEB_rate_coefficient_for_Maxwellian_electrons_m³_per_s": {"kT = 2 eV": 5.1e-16, "kT = 3 eV": 3.1e-15, "kT = 5 eV": 1.7e-14, "kT = 10 eV": 8.6e-14}, "agreement": "Its first level, at 7.24 eV, is 2% below ωB97M-V's vertical ionisation energy. Its peak is 21% above that on Hartree–Fock's levels, and its rate at kT = 3 eV is 27% above theirs."}, "in_ωB97M-V": {"dipole_moment_D": 1.77, "mean_polarisability_Å³": 12.5}, "atoms_in_ωB97X-D3(BJ)_Å": "Mn 0.000 0.000 0.000; H 0.944 -0.795 -1.025; C -1.143 0.972 1.241; O -1.805 1.542 1.961; C 0.874 1.451 -0.760; O 1.444 2.296 -1.268; C -0.540 -1.733 0.393; O -0.823 -2.819 0.582", "notes_on_the_results": {"doubts": ["The methods disagree on the spin of MnH(CO)3: the singlet is lower in B2GP-PLYP-D3(BJ), by up to 0.39 eV. The relaxed MnH(CO)3 is taken as the triplet in every method.", "In the reference determinant of CCSD(T), MnH(CO)3 is a mixture of spins (⟨S²⟩ is 2.23, against 2.00 for a pure triplet), which makes CCSD(T) and B2GP-PLYP-D3(BJ) less sure."]}, "run_times": ["ωB97X-D3(BJ) relaxations of a neutral species, with its vibrations, and its single points in four functionals and with spin–orbit coupling, and its ions at that structure, its Hartree–Fock orbitals and its dipole in small fields, in PySCF (8 atoms): 2,167 s on 8 vCPUs (AMD EPYC).", "ωB97X-D3(BJ) single points of a neutral and its cation, with the neutral's Hartree–Fock orbitals and G0W0 levels, in PySCF (8 atoms): 190 s on 4 vCPUs (AMD EPYC)."]}